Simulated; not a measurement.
{"formula": "C14H18BrClN2", "space_group": "P-1", "property": "effective masses", "method": {"name": "r²SCAN+rVV10 without spin–orbit coupling or phonons, as the bare bands' conductivity masses, averaged over each edge's carriers at 300 K", "program": "The DFT code and BoltzTraP2 26.3.1"}, "notes": ["A carrier's mass is the harmonic mean over directions.", "The distance to the next band is the least at one k-point, among the states within 0.1 eV of the edge.", "A density-of-states mass gives the effective density of states at 300 K, and can lie under the conductivity mass where a band isn't parabolic.", "Values are capped at 50 mₑ. A heavier mass is only rough, and the interpolation's noise can make it far too light.", "Coordinates of k are in the reciprocal axes of the conventional cell.", "The remaining notes are on the crystal's structure and ground state.", "In a crystal of molecules, the gap in r²SCAN+rVV10 was typically 35 to 45% narrower than by G₀W₀ in our tests."], "structure": {"cell": {"a": 7.363, "b": 7.346, "c": 13.137, "alpha": 83.16, "beta": 89.84, "gamma": 76.89}, "sites": [["C", "2i", 0.0084, 0.2417, 0.1276], ["C", "2i", 0.0866, 0.4091, 0.1395], ["C", "2i", 0.1003, 0.4781, 0.2275], ["C", "2i", 0.099, 0.0209, 0.7633], ["C", "2i", 0.1916, 0.0668, 0.8568], ["C", "2i", 0.2433, 0.9496, 0.6826], ["C", "2i", 0.2656, 0.7574, 0.7502], ["C", "2i", 0.28, 0.9867, 0.4022], ["C", "2i", 0.3137, 0.7919, 0.4166], ["C", "2i", 0.3755, 0.2342, 0.6418], ["C", "2i", 0.4002, 0.7399, 0.8397], ["C", "2i", 0.4026, 0.0384, 0.6547], ["C", "2i", 0.4234, 0.0702, 0.3668], ["C", "2i", 0.4833, 0.6795, 0.394], ["H", "2i", 0.025, 0.8695, 0.2607], ["H", "2i", 0.0499, 0.4154, 0.2978], ["H", "2i", 0.0892, 0.7261, 0.9394], ["H", "2i", 0.1226, 0.1267, 0.1086], ["H", "2i", 0.0996, 0.0663, 0.9221], ["H", "2i", 0.1407, 0.4728, 0.0702], ["H", "2i", 0.167, 0.5946, 0.2304], ["H", "2i", 0.1457, 0.0728, 0.4184], ["H", "2i", 0.1653, 0.943, 0.613], ["H", "2i", 0.2272, 0.2038, 0.8443], ["H", "2i", 0.2413, 0.3212, 0.6584], ["H", "2i", 0.2938, 0.6277, 0.714], ["H", "2i", 0.3773, 0.8891, 0.9655], ["H", "2i", 0.3805, 0.6314, 0.9004], ["H", "2i", 0.3983, 0.2227, 0.3578], ["H", "2i", 0.479, 0.9906, 0.8677], ["H", "2i", 0.4549, 0.2971, 0.1829], ["H", "2i", 0.4943, 0.4724, 0.5952], ["N", "2i", 0.0691, 0.8276, 0.7785], ["N", "2i", 0.3709, 0.9232, 0.885], ["Br", "2i", 0.1223, 0.6745, 0.4719], ["Cl", "2i", 0.3676, 0.8003, 0.1125]], "relaxed_in": "r²SCAN+rVV10", "starting_structure": "a measured one from the Crystallography Open Database"}, "values": {"electron_mass_mₑ": 16, "electron_masses_by_direction_mₑ": {"at 5° from [110]": 7.7, "at 6° from [1−10]": 17, "normal to the ab plane": "over 50"}, "electron_density_of_states_mass_mₑ": 12, "effective_density_of_conduction_states_at_300_K_per_cm3": 1.1e+21, "conduction_bottom_at": "near k = (0.12, 0.33, 0.5)", "distance_to_the_next_conduction_band_eV": 0.08, "hole_mass_mₑ": "over 50", "hole_masses_by_direction_mₑ": {"at 17° from b": 32, "at 20° from the normal to the bc plane": "over 50", "at 11° from c": "over 50"}, "hole_density_of_states_mass_mₑ": 17, "effective_density_of_valence_states_at_300_K_per_cm3": 1.7e+21, "valence_top_at": "zone-boundary point k = (0, 0.5, 0.5)", "distance_to_the_next_valence_band_eV": 0.0}, "ground_state": {"method": "r²SCAN+rVV10", "program": "dft", "energy_above_hull_meV_per_atom": 244, "magnetic_order": "none"}, "notes_on_the_results": {"notes": ["Electrons, whose edge lies at a point near k = (0.12, 0.33, 0.5): 7.71 mₑ at 5° from [110], 17.4 at 6° from [1−10] and 500 normal to the ab plane, with a harmonic mean of 15.9. Their density-of-states mass, with all bands and valleys, is 12.5 mₑ. At the edge's own wavevector, the next band lies 0.27 eV higher. Among the states within 0.1 eV of the edge, that vertical distance falls to about 0.08 eV.", "The valence band comes within 0.02 eV of its top at a point near k = (0.12, 0.33, 0.5) too.", "Holes, whose edge lies at the zone-boundary point k = (0, 0.5, 0.5): 31.5 mₑ at 17° from b, 150 at 20° from the normal to the bc plane and 350 at 11° from c, with a harmonic mean of 73. Their band comes within 0.02 eV of that edge at a point near k = (0.12, 0.33, 0.5), where the gap counts as direct. Their density-of-states mass, with all bands and valleys, is 16.6 mₑ. At the edge's own wavevector, the next band lies 0.04 eV lower. Among the states within 0.1 eV of the edge, that vertical distance falls to zero."], "on_the_method": {"known_error": "We have no test on crystals of molecules or on bands as narrow as its electrons' and holes', whose masses depend strongly on the functional, and whose real carriers often hop as small polarons."}}, "run_times": {"this_property": ["r²SCAN+rVV10 single point with band energies, 5 runs (72 atoms, 18 k-points): from 9 s (bands at 1 k-point) to 41 s (bands at 320 k-points) on 16 vCPUs, summing to 2.5 min.", "BoltzTraP2, band interpolation and Boltzmann transport (72 atoms, 7 bands, 316 irreducible k-points): 3 s on 4 vCPUs (Intel Xeon).", "Together these used 40 vCPU-minutes."]}}